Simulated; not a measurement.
{"formula": "Zn2GeSiP4", "space_group": "I-4", "property": "point defect", "of": {"defect": "Si on Ge's site"}, "method": {"name": "HSE06 supercell at one k-point, with the atoms held where r²SCAN left them after a search in PBEsol, and corrected for its size", "program": "VASP 6.6.1, with our DFT code for the band gap and the permittivities, and pydefect 0.10.1 for the correction"}, "notes": ["Charges from +2 to −2 were calculated, in a supercell of 48 atoms whose images lie 10.1 Å apart. There, at one mean-value k-point, away from Γ, VASP relaxed 17 defect structures with PBEsol, and then, with r²SCAN, the best at each charge that the defect held. A relaxation stops, often at its first step in the second functional, once it is predicted to gain under 4 meV more in the first or 8 meV in the second, and that gain is counted. One that runs out of steps may have up to 50 meV left. The size correction (after Kumagai and Oba) uses a static permittivity of 11.7 to 11.9 by axis.", "VASP then ran HSE06 on one of the defect's structures and on the perfect cell, with the atoms held. Those are the states that were stable in r²SCAN or might become so, and the hybrid hasn't tested any other charge. The valence-band top is the perfect cell's highest level, moved by r²SCAN's step from its k-point to the true top, and the gap of 1.9 eV is HSE06's by our DFT code.", "An electron that might trap itself beside it wasn't sought. Only the nearest neighbours are listed, so longer bonds may be left out.", "The remaining notes are on the crystal's structure and ground state.", "The gap in r²SCAN is typically 20 to 30% too narrow, by our tests."], "structure": {"cell": {"a": 5.413, "c": 10.595}, "sites": [["Zn", "2a", 0, 0, 0], ["Zn", "2c", 0, 0.5, 0.25], ["Ge", "2b", 0, 0, 0.5], ["Si", "2d", 0, 0.5, 0.75], ["P", "8g", 0.2395, 0.2563, 0.6277]], "relaxed_in": "r²SCAN", "starting_structure": "a calculated one from the Open Quantum Materials Database"}, "values": {"host_band_gap_eV": 1.89, "stable_charges": [0], "transition_levels": []}, "ground_state": {"method": "r²SCAN", "program": "our DFT code", "energy_above_hull_meV_per_atom": 0, "magnetic_order": "none"}, "notes_on_the_results": {"notes": ["The defect is neutral at every Fermi level, with no level found in the gap. No positive state was found to be stable in the gap. No negative state was found to be stable in the gap.", "Counting from the valence-band top, the study from r²SCAN's energies, in the same gap, has no level in the gap.", "At a charge of 0, it has 4 P at 2.26 Å, where Ge had 4 P at 2.33 Å."], "on_the_method": {"known_error": "This sort of defect wasn't checked systematically, but donors' levels deeper than 0.1 eV were 0.3 eV from measured ones on average, and anion vacancies' 0.5 eV."}}, "run_times": {"this_property": ["Our DFT code, r²SCAN single point (8 atoms, 75 k-points): 7 s on 4 vCPUs (AMD EPYC).", "Our DFT code, HSE06 single point with band energies, 2 runs (8 atoms, 5×5×5 k-mesh): 62 s (bands at 1 k-point) and 91 s (bands at 3 k-points) on 16 vCPUs (AMD EPYC).", "Our DFT code, r²SCAN single point with band energies (8 atoms, 128 k-points, bands at 4 k-points): 10 s on 4 vCPUs (AMD EPYC).", "Our DFT code, r²SCAN DFPT Γ-point phonons, permittivity and Born charges with their ground state (8 atoms, 5×5×5 k-mesh, further k-points of its own for the field's response): 27 s on 16 vCPUs (AMD EPYC).", "pydefect, finite-size charge corrections, 14 runs: 2 to 3 s each on 4 vCPUs, summing to 30 s.", "Its runs, timed or not, include those on the perfect crystal, and the semilocal search for the defect's structures."]}}